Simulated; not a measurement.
{"formula": "Bi2MnBr8", "space_group": "C2/m", "property": "band gap", "method": {"name": "HSE06, without phonons or spin–orbit coupling, but for the values that name the coupling", "program": "dft", "known_error": "In our tests on 44 magnetic insulators of 3d metals, HSE06 missed the measured gap, mostly an edge of absorption, by 0.7 eV on average, and was usually too wide."}, "notes": ["The least direct gap is taken within one spin.", "Excitations within a partly filled d shell can absorb light far below this gap.", "That is with the moments along c, and is only an estimate, since a magnet's band edges may be other states in the two methods.", "Coordinates of k are in the reciprocal axes of the conventional cell.", "The remaining notes are on the crystal's structure and ground state.", "r²SCAN+U+rVV10 can choose the wrong magnetic order, or give one to a crystal that really has none."], "caution": "The crystal's structure or ground state is in some doubt; see the notes after the results.", "values": {"band_gap_eV": 3.0, "gap_type": "between opposite spins", "valence_top_at": "zone-boundary point k = (1, 0, 0.5)", "conduction_bottom_at": "zone-boundary point k = (1, 0, 0)", "least_direct_gap_eV": 3.11, "least_direct_gap_at": "zone-boundary point k = (1, 0, 0)", "band_gap_with_spin_orbit_eV": 2.21, "sizes_of_the_largest_moments_within_atomic_spheres_μB": {"Mn": 4.56}}, "structure": {"cell": {"a": 18.685, "b": 3.888, "c": 9.104, "beta": 88.29}, "sites": [["Bi", "4i", 0.3422, 0, 0.7234], ["Mn", "2a", 0, 0, 0], ["Br", "4i", 0.0961, 0, 0.4731], ["Br", "4i", 0.1449, 0, 0.0241], ["Br", "4i", 0.2733, 0, 0.309], ["Br", "4i", 0.4939, 0, 0.2028]], "relaxed_in": "r²SCAN+U+rVV10 (U = 1.7 eV on Mn)", "starting_structure": "a calculated one from the Alexandria database"}, "ground_state": {"method": "r²SCAN+U+rVV10", "program": "dft", "energy_above_hull_meV_per_atom": 27, "band_gap_eV": 2.42, "band_gap_with_spin_orbit_eV": 1.63, "magnetic_order": "ferromagnetic", "kind_of_order_is_decided_in_this_method": false}, "notes_on_the_results": {"notes": ["The valence top is in the majority spin, and the conduction bottom in the other.", "The gap with spin–orbit coupling is HSE06's, less the 0.79 eV that the coupling takes from the gap in r²SCAN+U+rVV10 on this structure.", "The remaining notes are on the crystal's structure and ground state.", "The magnetic order is undecided, since the lowest states are too close to rank with confidence."]}, "run_times": {"this_property": ["HSE06 single point with band energies (11 atoms, 36 k-points, bands at 5 k-points, spin-polarised): 28 s on 16 vCPUs (AMD EPYC)."]}}